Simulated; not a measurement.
{"formula": "C10H11NO8Zn", "space_group": "P2_1", "property": "effective masses", "method": {"name": "r²SCAN+rVV10 without spin–orbit coupling or phonons, as the bare bands' conductivity masses, averaged over each edge's carriers at 300 K", "program": "The DFT code and BoltzTraP2 26.3.1", "known_error": "We have no test on bands as narrow as its holes', whose masses depend strongly on the functional, and whose real carriers often hop as small polarons, while in our tests the electrons' masses of 12 semiconductors were 8% off HSE06's."}, "notes": ["The layers lie in the ab plane.", "A carrier's mass is the harmonic mean over directions.", "The distance to the next band is the least at one k-point, among the states within 0.1 eV of the edge.", "Values are capped at 50 mₑ. A heavier mass is only rough, and the interpolation's noise can make it far too light.", "Coordinates of k are in the reciprocal axes of the conventional cell.", "The remaining notes are on the crystal's structure and ground state.", "The gap in r²SCAN+rVV10 is typically 20 to 30% too narrow, by our tests."], "structure": {"cell": {"a": 4.842, "b": 9.745, "c": 11.302, "beta": 95.07}, "sites": [["N", "2a", 0.1843, 0.0073, 0.2777], ["H", "2a", 0.0337, 0.1355, 0.7027], ["H", "2a", -0.0175, -0.0075, 0.2454], ["H", "2a", 0.0192, 0.0921, 0.0603], ["H", "2a", 0.1151, 0.2576, 0.6261], ["H", "2a", 0.0394, 0.9662, 0.4425], ["H", "2a", 0.1663, 0.3855, 0.3889], ["H", "2a", 0.2255, 0.1206, 0.4398], ["H", "2a", 0.5021, 0.0711, 0.677], ["H", "2a", 0.3499, 0.5493, 0.2008], ["H", "2a", 0.3686, 0.6624, 0.6453], ["H", "2a", 0.3595, 0.9016, 0.9619], ["Zn", "2a", 0.3457, 0.805, 0.2365], ["C", "2a", 0.0938, 0.8651, 0.7491], ["C", "2a", 0.1804, 0.295, 0.92], ["C", "2a", 0.2033, 0.1441, 0.0995], ["C", "2a", 0.2181, 0.0149, 0.4075], ["C", "2a", 0.3213, 0.248, 0.0359], ["C", "2a", 0.3129, 0.1119, 0.2144], ["C", "2a", 0.3365, 0.7856, 0.8003], ["C", "2a", 0.4553, 0.6826, 0.7353], ["C", "2a", 0.4479, 0.8186, 0.9143], ["C", "2a", 0.5261, 0.4378, 0.5409], ["O", "2a", 0.009, 0.8322, 0.6384], ["O", "2a", -0.0163, 0.9544, 0.8054], ["O", "2a", 0.0442, 0.7048, 0.3522], ["O", "2a", 0.0727, 0.7637, 0.0987], ["O", "2a", 0.312, 0.3677, 0.8509], ["O", "2a", 0.4203, 0.3499, 0.6055], ["O", "2a", 0.4327, 0.465, 0.4367], ["O", "2a", 0.4947, 0.6067, 0.2412]], "relaxed_in": "r²SCAN+rVV10", "starting_structure": "a measured one from the Crystallography Open Database"}, "values": {"electron_mass_mₑ": 2.4, "electron_masses_by_direction_mₑ": {"along a": 0.84, "along b": 33, "normal to the ab plane": "over 50"}, "electron_mass_within_layers_mₑ": 1.6, "electron_density_of_states_mass_mₑ": 5.9, "effective_density_of_conduction_states_at_300_K_per_cm3": 3.6e+20, "conduction_bottom_at": "near k = (0.5, 0.17, −0.5)", "distance_to_the_next_conduction_band_eV": 0.0, "hole_mass_mₑ": 4.7, "hole_masses_by_direction_mₑ": {"at 2° from a": 2.0, "along b": 9.8, "at 2° from the normal to the ab plane": 27}, "hole_mass_within_layers_mₑ": 3.4, "hole_density_of_states_mass_mₑ": 8.1, "effective_density_of_valence_states_at_300_K_per_cm3": 5.8e+20, "valence_top_at": "zone-boundary point k = (0.5, 0.5, 0)", "distance_to_the_next_valence_band_eV": 0.0}, "ground_state": {"method": "r²SCAN+rVV10", "program": "dft", "energy_above_hull_meV_per_atom": 133, "magnetic_order": "none"}, "notes_on_the_results": {"notes": ["Electrons, whose edge lies at a point near k = (0.5, 0.17, −0.5): 0.84 mₑ along a, 33.2 along b and 310 normal to the ab plane, with a harmonic mean of 2.44. Within the layers the mass runs from 0.84 mₑ along a to 33.2 along b, with a harmonic mean of 1.63. Their density-of-states mass, with all bands and valleys, is 5.94 mₑ. At the edge's own wavevector, the next band lies 0.06 eV higher. Among the states within 0.1 eV of the edge, that vertical distance falls to zero.", "The valence band comes within 0.02 eV of its top at a point near k = (0.5, 0.17, −0.5) too.", "Two bands meet at the valence top, to within 5 meV."]}, "run_times": {"this_property": ["r²SCAN+rVV10 single point with band energies, 6 runs (62 atoms, 20 k-points): from 11 s (bands at 1 k-point) to 2.8 min (bands at 320 k-points) on 16 vCPUs (AMD EPYC), summing to 8.2 min.", "BoltzTraP2, band interpolation and Boltzmann transport (62 atoms, 4 bands, 394 irreducible k-points): 3 s on 4 vCPUs (AMD EPYC).", "Together these used 2.2 vCPU-hours."]}}